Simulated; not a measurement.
{"formula": "SrSnSi3O9", "space_group": "P-6c2", "property": "point defect", "of": {"defect": "O vacancy", "site": ["O", "6k", 0.4157, 0.2852, 0.25]}, "method": {"name": "HSE06 supercell at one k-point, with the atoms held where r²SCAN left them after a search in PBEsol, and corrected for its size", "program": "VASP 6.6.1, with our DFT code for the band gap and the permittivities, and pydefect 0.10.1 for the correction", "known_error": "Seven anion vacancies' levels were 0.5 eV from measured ones on average."}, "notes": ["Charges from +2 to 0 were calculated, in a supercell of 84 atoms whose images lie 9.9 Å apart. There, at one mean-value k-point, away from Γ, VASP relaxed nine defect structures with PBEsol, and then, with r²SCAN, the best at each charge that the defect held. A relaxation stops, often at its first step in the second functional, once it is predicted to gain under 4 meV more in the first or 8 meV in the second, and that gain is counted. One that runs out of steps may have up to 50 meV left. The size correction (after Kumagai and Oba) uses a static permittivity of 7.2 to 7.6 by axis. Of two sites it is on the one that is lowest at a charge of +2, by 0.42 eV in PBEsol. Its other charges were started only there, and on another site its levels may differ.", "VASP then ran HSE06 on three of the defect's structures and on the perfect cell, with the atoms held. Those are the states that were stable in r²SCAN or might become so, and the hybrid hasn't tested any other charge. The valence-band top is the perfect cell's highest level, moved by r²SCAN's step from its k-point to the true top, and the gap of 5.7 eV is HSE06's by our DFT code. These values leave out spin–orbit coupling, which hardly changes the ground state's gap.", "Only the nearest neighbours are listed, so longer bonds may be left out.", "The remaining notes are on the crystal's structure and ground state.", "The gap in r²SCAN is typically 20 to 30% too narrow, by our tests."], "caution": "Some of these results are doubtful; see the notes after them.", "structure": {"cell": {"a": 6.614, "c": 9.902}, "sites": [["Sr", "2a", 0, 0, 0], ["Sn", "2c", "1/3", "2/3", 0], ["Si", "6k", 0.4379, 0.0497, 0.25], ["O", "6k", 0.4157, 0.2852, 0.25], ["O", "12l", 0.0873, 0.3969, 0.1135]], "relaxed_in": "r²SCAN", "starting_structure": "a guess, made by putting other elements into another crystal's structure, and relaxing or resizing it with learned potentials"}, "values": {"host_band_gap_eV": 5.73, "stable_charges": [2, 0], "further_charges_may_be_stable": true, "transition_levels": [{"charges": "+2/0", "above_valence_band_eV": 2.59, "below_conduction_band_eV": 3.14}]}, "ground_state": {"method": "r²SCAN", "program": "our DFT code", "energy_above_hull_meV_per_atom": 0, "magnetic_order": "none"}, "notes_on_the_results": {"notes": ["As the Fermi level rises through the gap, the defect's charge goes from +2 to 0. (+2/0) lies 2.59 eV above the valence-band top and 3.14 eV below the conduction-band bottom. It takes more than one electron at once (negative U), and there the charge +1 lies 0.40 eV higher. No negative state was found to be stable in the gap.", "Counting from the valence-band top, the study from r²SCAN's energies, in the same gap, has (+2/0) at 2.53 eV.", "At a charge of +2, one Si atom nearby moves 1.0 Å away from the site, and then has 4 O at 1.59 to 1.74 Å. At a charge of 0, its 2 nearest Si (at first 1.63 Å away) move about 0.25 Å inwards.", "No run was made at a negative charge, since the search stops where PBEsol shows no level of the defect's own for more electrons, so such a state isn't ruled out.", "HSE06 often makes so wide a gap too narrow, by a few tenths of an eV or, in the widest, by over 2 eV, so levels may lie further from one edge or both than is given, and one just inside the true gap may be missed."]}, "run_times": {"this_property": ["Our DFT code, r²SCAN single point (28 atoms, 48 k-points): 28 s on 4 vCPUs (Intel Xeon).", "Our DFT code, HSE06 single point with band energies (28 atoms, 18 k-points, bands at 1 k-point): 35 s on 16 vCPUs (AMD EPYC).", "Our DFT code, r²SCAN single point with band energies (28 atoms, 75 k-points, bands at 4 k-points): 21 s on 4 vCPUs (Intel Xeon).", "Our DFT code, r²SCAN DFPT Γ-point phonons, permittivity and Born charges with their ground state (28 atoms, 48 k-points, further k-points of its own for the field's response): 81 s on 16 vCPUs (AMD EPYC).", "pydefect, finite-size charge corrections, 9 runs: 2 to 9 s each on 4 vCPUs, summing to 28 s.", "Its runs, timed or not, include those on the perfect crystal, and the semilocal search for the defect's structures."]}}